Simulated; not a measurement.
{"formula": "Hf3Rh4Ag", "space_group": "R-3m", "property": "relaxed structure and formation energy", "method": {"name": "r²SCAN", "program": "dft", "known_error": "On alloys and other crystals with few anions or none in our tests, it missed measured formation enthalpies by 0.05 eV per atom and volumes by 1.5% on average. Its competing phases and elements may have used any of our builds. Put on one zero, their energies agreed within 0.13 meV per atom in nine of ten, but about one magnetic run in fifty ended in another state."}, "notes": ["A learned potential took the relaxation's first steps, and DFT finished it. No distortion of lower symmetry was looked for, except any that an order of spins or orbitals brings, so the crystal may be unstable against one.", "The values with spin–orbit coupling rest on a further run, with no atom moved. All the others leave it out.", "The hull is built from a list of measured and predicted phases of these elements, in the same method. Most of those were relaxed by a learned potential and then loosely by DFT, which in a few left the potential's cell as it was.", "In our tests the cohesive energies of 22 transition metals missed by 0.4 eV per atom on average, and a compound carries its elements' errors in proportion.", "The states at the Fermi level are averaged over about 0.1 eV.", "A label such as Hf1 counts that element's sites, in the structure's order.", "The formation energy is relative to hcp Hf, fcc Rh and fcc Ag.", "Our list of phases has no other structure of this formula, so none was compared."], "caution": "Some of these results are doubtful; see the notes after them.", "structure": {"cell": {"a": 4.551, "c": 22.216}, "sites": [["Hf", "3a", 0, 0, 0], ["Hf", "6c", 0, 0, 0.2425], ["Rh", "6c", 0, 0, 0.1182], ["Rh", "6c", 0, 0, 0.3702], ["Ag", "3b", 0, 0, 0.5]], "relaxed_in": "r²SCAN", "before_relaxation": {"source": "a guess, made by putting other elements into another crystal's structure, and relaxing or resizing it with learned potentials", "space_group": "R-3m", "cell": {"a": 4.561, "c": 22.24}, "sites": [["Hf", "3a", 0, 0, 0], ["Hf", "6c", 0, 0, 0.2421], ["Rh", "6c", 0, 0, 0.1183], ["Rh", "6c", 0, 0, 0.3698], ["Ag", "3b", 0, 0, 0.5]]}}, "values": {"formation_energy_eV_per_atom": -0.807, "energy_above_hull_meV_per_atom": 22, "cohesive_energy_eV_per_atom": 6.27, "band_gap_eV": 0.0, "states_at_fermi_level_per_eV_per_atom": 0.62, "unenhanced_sommerfeld_coefficient_mJ_per_K2_per_mol_of_atoms": 1.46, "density_g_per_cm3": 13.19, "volume_Å3_per_atom": 16.6, "magnetic_order": "none", "formation_energy_with_spin_orbit_eV_per_atom": -0.813, "band_gap_with_spin_orbit_eV": 0.0, "states_at_fermi_level_with_spin_orbit_per_eV_per_atom": 0.6, "dimensions_of_bonding": 3, "is_polar": false, "nearest_neighbours_Å": {"Hf–Rh": 2.63, "Rh–Ag": 2.84}, "neighbours": {"Hf1": "8 Rh (2 at 2.63 and 6 at 2.75 Å) and 6 Hf at 3.31 Å", "Hf2": "8 Rh at 2.70 to 2.89 Å, 3 Ag at 3.12 Å and 3 Hf at 3.31 Å", "Rh1": "5 Hf (1 at 2.63, 3 at 2.70 and 1 at 2.76 Å), 3 Ag at 2.84 Å and 3 Rh at 3.19 Å", "Rh2": "7 Hf (3 at 2.75, 1 at 2.84 and 3 at 2.89 Å), 1 Ag at 2.88 Å and 6 Rh (3 at 3.10 and 3 at 3.19 Å)", "Ag": "8 Rh (6 at 2.84 and 2 at 2.88 Å) and 6 Hf at 3.12 Å"}, "lowest_mixture_of_other_formulas": [{"formula": "Hf2Rh3", "space_group": "C2/m", "share_of_atoms": 0.625, "formation_energy_eV_per_atom": -0.948, "structure_is_by_analogy": true}, {"formula": "HfRh", "space_group": "Cmcm", "share_of_atoms": 0.25, "formation_energy_eV_per_atom": -0.946, "structure_is_by_analogy": true}, {"formula": "Ag", "share_of_atoms": 0.125}], "energy_above_that_mixture_meV_per_atom": 22}, "notes_on_the_results": {"notes": ["In a separate calculation of its elastic constants at 0 K, a strain lowered the structure's energy, so it came out mechanically unstable. These values are for it undistorted.", "The relaxed crystal is itself among the listed phases, one built by analogy with a form of Hf₃Rh₄Cd.", "No lower state came from starting with parallel or opposed spins."]}, "run_times": {"relaxation_and_ground_state": ["The learned potential PET-MAD, first guess at the structure, which DFT may not use (8 atoms): 14 s on 4 vCPUs (Intel Xeon).", "r²SCAN single point, 11 runs: from 8 s (8 atoms, 64 k-points, spin-polarised) to 34 s (16 atoms, 128 k-points, spin-polarised, light settings) on 4 vCPUs (AMD EPYC), summing to 3.2 min.", "r²SCAN relaxation (8 atoms, 256 k-points, 4 steps): 12 s on 4 vCPUs (Intel Xeon).", "r²SCAN single point with band energies (8 atoms, 392 k-points, bands at 180 k-points): 11 s on 16 vCPUs (AMD EPYC).", "r²SCAN single point with density of states (8 atoms, 196 k-points, 1,568-point k-mesh for the density of states): 20 s on 4 vCPUs (Intel Xeon).", "r²SCAN+SOC single point with density of states (8 atoms, 196 k-points, 1,568-point k-mesh for the density of states): 29 s on 16 vCPUs (AMD EPYC).", "Together these used 27 vCPU-minutes."]}}